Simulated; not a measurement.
{"formula": "LaPd6B", "space_group": "R-3m", "property": "relaxed structure and formation energy", "method": {"name": "r²SCAN", "program": "dft", "known_error": "On alloys and other crystals with few anions or none in our tests, it missed measured formation enthalpies by 0.05 eV per atom and volumes by 1.5% on average. Its competing phases and elements may have used any of our builds. Put on one zero, their energies agreed within 0.13 meV per atom in nine of ten, but about one magnetic run in fifty ended in another state."}, "notes": ["A learned potential took the relaxation's first steps, and DFT finished it. No distortion of lower symmetry was looked for, except any that an order of spins or orbitals brings, so the crystal may be unstable against one.", "The hull is built from a list of measured and predicted phases of these elements, in the same method. Most of those were relaxed by a learned potential and then loosely by DFT, which in a few left the potential's cell as it was.", "In our tests the cohesive energies of 22 transition metals missed by 0.4 eV per atom on average, and a compound carries its elements' errors in proportion.", "The states at the Fermi level are averaged over about 0.1 eV.", "Our list of phases has no other structure of this formula, so none was compared."], "values": {"formation_energy_eV_per_atom": -0.474, "energy_above_hull_meV_per_atom": 76, "cohesive_energy_eV_per_atom": 4.81, "band_gap_eV": 0.0, "states_at_fermi_level_per_eV_per_atom": 0.34, "unenhanced_sommerfeld_coefficient_mJ_per_K2_per_mol_of_atoms": 0.79, "density_g_per_cm3": 9.48, "volume_Å3_per_atom": 17.26, "magnetic_order": "none", "dimensions_of_bonding": 3, "is_polar": false, "nearest_neighbours_Å": {"Pd–B": 2.06, "La–Pd": 3.12}, "neighbours": {"La": "12 Pd at 3.12 Å", "Pd": "1 B at 2.06 Å, 7 Pd at 2.65 to 2.93 Å and 2 La at 3.12 Å", "B": "6 Pd at 2.06 Å [BPd₆ octahedron]"}, "lowest_mixture_of_other_formulas": [{"formula": "La3Pd13B2", "space_group": "P6/mmm", "share_of_atoms": 0.675, "formation_energy_eV_per_atom": -0.657, "structure_is_by_analogy": true}, {"formula": "Pd4B", "space_group": "C2/c", "share_of_atoms": 0.25, "formation_energy_eV_per_atom": -0.246, "structure_is_from": "Alexandria"}, {"formula": "LaPd5", "space_group": "P6/mmm", "share_of_atoms": 0.075, "formation_energy_eV_per_atom": -0.594, "structure_is_from": "the Materials Project"}], "energy_above_that_mixture_meV_per_atom": 76}, "structure": {"cell": {"a": 5.647, "c": 14.996}, "sites": [["La", "3a", 0, 0, 0], ["Pd", "18h", 0.1605, 0.8395, 0.2449], ["B", "3b", 0, 0, 0.5]], "relaxed_in": "r²SCAN", "before_relaxation": {"source": "a calculated one from the Alexandria database", "space_group": "R-3m", "cell": {"a": 5.698, "c": 15.109}, "sites": [["La", "3a", 0, 0, 0], ["Pd", "18h", 0.1604, 0.8396, 0.2449], ["B", "3b", 0, 0, 0.5]]}}, "notes_on_the_results": {"notes": ["The formation energy is relative to double hcp La, fcc Pd (ferromagnetic in r²SCAN, unlike the real metal; the moments lower that metal by about 10 meV per Pd atom) and α-rhombohedral B.", "No lower state came from starting with parallel spins."]}, "run_times": {"relaxation_and_ground_state": ["The learned potential PET-MAD, first guess at the structure, which DFT may not use (8 atoms): 10 s on 4 vCPUs (AMD EPYC).", "r²SCAN single point, 5 runs (8 atoms): from 7 s (320 k-points, light settings) to 17 s (320 k-points, spin-polarised, light settings) on 4 vCPUs (AMD EPYC), summing to 59 s.", "r²SCAN relaxation (8 atoms, 320 k-points, 5 steps): 9 s on 16 vCPUs (AMD EPYC).", "r²SCAN single point with band energies (8 atoms, 7×7×7 k-mesh, bands at 189 k-points): 8 s on 16 vCPUs (AMD EPYC).", "Together these used 9.1 vCPU-minutes."]}}